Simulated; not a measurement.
{"formula": "La6NiPt2", "space_group": "P2_1/c", "property": "plasma frequency and Fermi velocity", "method": {"name": "r²SCAN", "program": "The DFT code and BoltzTraP2 26.3.1", "known_error": "In our tests on 28 metals, its plasma frequencies missed the measured ones by 13% in the median and were mostly too high, most of all in the magnets Fe and FeSn, at 1.7 and 2.6 times the measured."}, "notes": ["BoltzTraP2 interpolated the bands from 2178 irreducible k-points. The sums over the Fermi surface are at 300 K, without spin–orbit coupling. The plasma frequency is Drude's, unscreened. All electrons are taken to have one mean free path λ, which isn't calculated. Correlations that make electrons heavier are left out.", "These are the figures of the magnetic order that is given, and can change much with that order."], "caution": "The crystal's structure or ground state is in some doubt; see the notes after the results.", "structure": {"cell": {"a": 6.938, "b": 7.466, "c": 12.269, "beta": 119.97}, "sites": [["La", "4e", 0.0979, 0.0435, 0.254], ["La", "4e", 0.2548, 0.6722, 0.0777], ["La", "4e", 0.3797, 0.1772, 0.0656], ["Ni", "2a", 0, 0, 0], ["Pt", "4e", 0.3279, 0.1161, 0.7755]], "relaxed_in": "r²SCAN", "starting_structure": "a calculated one from the Alexandria database"}, "values": {"plasma_frequency_eV": 1.81, "rms_fermi_velocity_1e5_m_per_s": 2.09, "resistivity_times_mean_free_path_1e-16_ohm_m2": 34.3, "lowest_plasma_frequency_eV": 1.72, "highest_plasma_frequency_eV": 1.91, "resistivity_times_mean_free_path_along_best_axis_1e-16_ohm_m2": 32.0, "resistivity_times_mean_free_path_along_worst_axis_1e-16_ohm_m2": 36.7, "spin_polarisation_of_current_percent": -7}, "ground_state": {"method": "r²SCAN", "program": "dft", "energy_above_hull_meV_per_atom": 39, "magnetic_order": "ferromagnetic", "kind_of_order_is_decided_in_this_method": false}, "notes_on_the_results": {"notes": ["The plasma frequency is 1.91 eV at 20° from a, 1.79 at 20° from the normal to the ab plane and 1.72 along b, with a root mean square of 1.81.", "The resistivity times λ is 32.0 × 10⁻¹⁶ Ω m² at 15° from [10−1], 34.6 at 20° from [101] and 36.7 along b, with a harmonic mean of 34.3.", "The mean plasma frequency is 1.23 eV for the majority spin and 1.32 eV for the minority spin, which add in squares. In these sums the two spins have 0.40 and 0.47 states per eV and atom, with root-mean-square velocities of 2.10 and 2.08 × 10⁵ m/s. With one relaxation time, the current's spin polarisation is 7%, in favour of the minority spin.", "The remaining notes are on the crystal's structure and ground state.", "The magnetic order is undecided, since the lowest states are too close to rank with confidence. DFT often gives a metal weak moments that the real one lacks, so this one's may not be real."]}, "run_times": {"this_property": ["r²SCAN single point with band energies, 16 runs (18 atoms, 168 k-points, spin-polarised): from 1.7 min (bands at 45 k-points) to 6.2 min (bands at 270 k-points) on 16 vCPUs, summing to 50 min.", "BoltzTraP2, band interpolation and Boltzmann transport, 5 runs (18 atoms, 26 bands): from 3 s (45 irreducible k-points) to 27 s (2,178 irreducible k-points) on 4 vCPUs, summing to 48 s.", "Together these used 13 vCPU-hours."]}}